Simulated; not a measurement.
{"formula": "Ca2Ni3", "space_group": "Cmce", "property": "electric field gradients and quadrupole couplings", "method": {"name": "r²SCAN", "program": "our DFT code", "known_error": "In our tests on 74 crystals, 83 quadrupole couplings of various elements lay typically 10% from the measured ones, and within 25% four times in five, though small ones can be far off."}, "notes": ["The gradients are for atoms at rest. Vzz is the tensor's principal value of largest size. A coupling is the size of eQVzz/h, for the isotope's tabulated quadrupole moment Q (Stone, IAEA, INDC(NDS)-0833, 2021). A site's number counts its element's sites in the structure's order."], "caution": "Some of these results are doubtful; see the notes after them.", "structure": {"cell": {"a": 4.913, "b": 9.686, "c": 7.449}, "sites": [["Ca", "8f", 0, 0.158, 0.4048], ["Ni", "4a", 0, 0, 0], ["Ni", "8e", 0.25, 0.4144, 0.25]], "relaxed_in": "r²SCAN", "starting_structure": "a calculated one, made by putting other elements into a structure from the Materials Project or the Crystallography Open Database and relaxing it with the learned potential PET-OMat"}, "values": {"sites": {"Ca": {"Vzz_1e21_V_per_m2": -2.31, "asymmetry": 0.64, "Vzz_axis": "at 49° to its shortest bond (to Ni)", "isotope": "43Ca", "quadrupole_coupling_size_MHz": 2.28, "highest_NQR_line_MHz": 0.467}, "Ni1": {"Vzz_1e21_V_per_m2": 1.04, "asymmetry": 0.44, "isotope": "61Ni", "quadrupole_coupling_size_MHz": 4.09, "highest_NQR_line_MHz": 2.11}, "Ni2": {"Vzz_1e21_V_per_m2": -1.43, "asymmetry": 0.88, "isotope": "61Ni", "quadrupole_coupling_size_MHz": 5.59, "highest_NQR_line_MHz": 3.14}}}, "ground_state": {"method": "r²SCAN", "program": "our DFT code", "energy_above_hull_meV_per_atom": 9, "magnetic_order": "none"}, "notes_on_the_results": {"notes": ["The gradient at Ni1 and Ni2 is less sure than the known error says. In our repeats of gradients over 0.3 × 10²¹ V/m² that passed our other checks, our DFT code's and VASP's sizes differed by over a quarter at 17 of 48 sites of Ni and 12 of 44 of Ir, against 4% of all others.", "At Ni1 and Ni2, a coarser mesh of k-points may change the gradient by up to a quarter, or by 0.04 × 10²¹ V/m² where it is small.", "Where the asymmetry is near 1, Vzz's sign and axis say little."]}, "run_times": {"this_property": ["Our DFT code, r²SCAN single point with electric field gradients, 2 runs (10 atoms): 16 s (1,120 k-points) and 38 s (2,592 k-points) on 16 vCPUs (AMD EPYC)."]}}